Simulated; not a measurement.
{"formula": "Cr5Te8", "space_group": "C2/m", "property": "band gap", "method": {"name": "HSE06, without phonons or spin–orbit coupling", "program": "dft", "known_error": "In our tests HSE06 left no gap in two magnets that are measured to have one of about 1 eV or more."}, "notes": ["The calculation keeps the crystal's symmetry, so it could miss a gap that needs orbitals or charges to order, or atoms to pair.", "The remaining notes are on the crystal's structure and ground state.", "r²SCAN+rVV10 can give a metal moments that are too large, or that the real one lacks, and can choose the wrong order.", "r²SCAN's large moments on Cr made several metals' volumes over 5% too large in our tests."], "structure": {"cell": {"a": 12.231, "b": 7.882, "c": 9.097, "beta": 131.52}, "sites": [["Cr", "2a", 0, 0, 0], ["Cr", "4h", 0, 0.2655, 0.5], ["Cr", "4i", 0.265, 0, 0.0096], ["Te", "4i", 0.0304, 0, 0.3284], ["Te", "4i", 0.4524, 0, 0.6659], ["Te", "8j", 0.2109, 0.2464, 0.1698]], "relaxed_in": "r²SCAN+rVV10", "starting_structure": "a calculated one from the Materials Project"}, "values": {"band_gap_eV": 0.0}, "ground_state": {"method": "r²SCAN+rVV10", "program": "dft", "energy_above_hull_meV_per_atom": 0, "band_gap_eV": 0.0, "band_gap_with_spin_orbit_eV": 0.0, "magnetic_order": "ferromagnetic"}, "notes_on_the_results": {"notes": ["Neither spin has a gap at the Fermi level in HSE06."]}, "run_times": {"this_property": ["HSE06 single point with band energies, 2 runs (13 atoms, 45 k-points, bands at 9 k-points, spin-polarised): 85 to 86 s each on 16 vCPUs (AMD EPYC).", "PBEsol+U single point, 6 runs (13 atoms, 2×2×2 k-mesh, spin-polarised): 7 to 16 s each on 4 vCPUs, summing to 70 s.", "PBEsol+U search for the lowest filling of the orbitals (13 atoms, 2×2×2 k-mesh, spin-polarised, light settings): 19 s on 4 vCPUs (Intel Xeon).", "Together these used 52 vCPU-minutes."]}}